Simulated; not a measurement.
{"material": "amorphous Si₉₁B₉ oxynitride with 38% N", "family": "silicate glasses and oxynitrides", "design": {"base": "Si", "second": "B", "second_percent": 9, "third": null, "third_percent": 0, "fourth": null, "fourth_percent": 0, "nitrogen": 38}, "nominal_atomic_percent": {"B": 3.41, "N": 23.62, "O": 38.54, "Si": 34.43}, "method": "The learned potential PET-MAD-S 1.6 cooled 6 melts of about 99 atoms (starting temperature 4100 to 4500 K) at 110 to 120 K/ps, with its pressure corrected to DFT's, to 45% of their starting temperature, and then to 300 K in a few ps. r²SCAN+rVV10 then relaxed each glass's atoms and volume at 0 K. Springs kept the hot anions from pairing. So fast a quench leaves more disorder than a real glass has, and the composition may really crystallise or unmix. VASP then calculated the cells in r²SCAN+rVV10 at one k-point, without spin. A cell counts as relaxed if no force is over 0.15 eV/Å. A learned potential proposes how the ions follow a strain or a field, and directions in which it slides are pinned. That can leave one cell's modulus a fifth too high. The moduli are Voigt's averages, an upper bound. Neighbours are counted within 1.32 times the cation's usual distance to its three nearest anions, and their means are over the cations. The mean bond length averages each kind of bond's median. The formation energy is from the elements' crystals and molecules, whose runs had their own cutoff and k-meshes, with no correction. The electrons' responses are plain r²SCAN's. The spectrum is of independent electrons on a finer mesh, with the empty bands raised by HSE06's shift. Tauc's line is fitted where α is 30,000 to 200,000 per cm, and no gap is given where it ends well below the cells' lowest transitions. The index is at 633 nm, from ε∞ in a finite field, with that spectrum's dispersion.", "check_against_measurements": {"summary": "Against measurements on dense films and bulk glasses of oxides and oxynitrides, this method's mean error, and its root-mean-square error in a change, were: density 1% low and 5% (45 cases); Young's modulus 18% low and 21% (29 cases); index 1% high and 3% (34 cases); dielectric constant κ 3% low and 37% (76 cases); Tauc gap 13% low and 23% (31 cases, and 1 with no value). Over amorphous materials of all sorts, they were 1% high and 2% for 50 bond lengths, and 1% high and 13% for 53 coordination numbers. No formation energy or thermal conductivity was compared.", "properties": {"density": {"bar": "met", "least_change_taken_as_resolved": "12%"}, "Young's modulus": {"bar": "missed, with an error in a change of 21% (23% among films), against a bar of 11% and 64% for predicting no change", "least_change_taken_as_resolved": "26%"}, "refractive index": {"bar": "missed, with an error in a change of 4.1% among films, against a bar of 3.5% and 19% for predicting no change", "least_change_taken_as_resolved": "7%"}, "dielectric constant κ": {"bar": "missed, with an error in a change of 37% (45% among films), against a bar of 15% and 90% for predicting no change", "least_change_taken_as_resolved": "57%"}, "Tauc gap": {"bar": "missed, with an error in a change of 23%, against a bar of 9% and 39% for predicting no change", "least_change_taken_as_resolved": "26%"}, "mean bond length": {"bar": "missed, with an error in a change of 2.7% among films, against a bar of 2% and 22% for predicting no change", "least_change_taken_as_resolved": "4%"}, "mean coordination number": {"bar": "missed, with an error in a change of 13% (15% among films), against a bar of 10% and 69% for predicting no change", "least_change_taken_as_resolved": "17%"}}}, "caution": "Some of these results are doubtful; see the notes after them.", "density_g_per_cm3": {"mean": 2.436, "standard_error": 0.073, "cells": 6}, "youngs_modulus_gpa": {"mean": 110.699, "standard_error": 6.502, "cells": 6}, "refractive_index": {"mean": 1.639, "standard_error": 0.022, "cells": 4}, "static_dielectric_constant": {"mean": 4.917, "standard_error": 0.273, "cells": 4}, "tauc_gap_ev": {"mean": 5.161, "standard_error": 0.162, "cells": 4}, "mean_coordination": {"mean": 3.875, "standard_error": 0.013, "cells": 6}, "mean_bond_length_angstrom": {"mean": 1.659, "standard_error": 0.003, "cells": 6}, "formation_energy_ev_per_atom": {"mean": -2.074, "standard_error": 0.006, "cells": 6}, "reuss_lower_bound_on_youngs_modulus_gpa": 97.033, "neighbours": {"B": {"N": {"number": 1.55, "median_distance_angstrom": 1.441}, "O": {"number": 1.25, "median_distance_angstrom": 1.363}}, "N": {"B": {"number": 0.221, "median_distance_angstrom": 1.441}, "Si": {"number": 2.671, "median_distance_angstrom": 1.731}}, "O": {"B": {"number": 0.11, "median_distance_angstrom": 1.363}, "Si": {"number": 1.921, "median_distance_angstrom": 1.629}}, "Si": {"N": {"number": 1.833, "median_distance_angstrom": 1.731}, "O": {"number": 2.147, "median_distance_angstrom": 1.629}}}, "spectrum": {"note": "Near and below the gap it includes the defect states that so fast a quench leaves.", "photon_energy_ev": [4.2, 4.7, 5.2, 5.7, 6.2, 6.7, 7.2, 7.7, 8.2], "epsilon_2": [0.001, 0.025, 0.059, 0.126, 0.212, 0.441, 0.594, 0.996, 1.248]}, "notes_on_the_results": {"known_limit": "Over the 6 cells of amorphous Si₉₁B₉ oxynitride with 38% N, 5 of the 20 B atoms have only two neighbours. The learned potential's fast quench often leaves such atoms, so boron's coordination here, and the properties that depend on it, needn't be a real glass's.", "remarks": ["HSE06's highest filled and lowest empty levels at Γ, which may be a defect's, lie 4.52, 4.39, 3.98, 3.48 eV apart in the cells. It puts the six levels on each side of the gap 0.94 eV further apart, on average, than r²SCAN does.", "Tauc's line is fitted to the cells' mean r²SCAN spectrum of independent electrons, raised by that much, where α is 30,000 to 200,000 cm⁻¹. α first reaches 10,000 cm⁻¹ at 5.40 eV and 100,000 cm⁻¹ at 7.05 eV.", "The cells' own indices are 1.685, 1.666, 1.604, 1.598, and those cells' mean density is 2.376 g/cm³."]}, "run_times": ["melt and quench on the learned potential PET-MAD-S 1.6 (with VASP's single points, to correct its pressure), 6 runs (98 to 100 atoms): 4,871 to 7,073 s each on 4 vCPUs (AMD EPYC).", "r²SCAN+rVV10 relaxation in VASP, 6 runs (98 to 100 atoms): 173 to 538 s each on 16 vCPUs (AMD EPYC, Intel Xeon).", "r²SCAN response to a field in VASP, 4 runs (98 to 100 atoms): 645 to 1,635 s each on 16 vCPUs (AMD EPYC, Intel Xeon).", "r²SCAN+rVV10 force constants in VASP, 4 runs (98 to 100 atoms): 393 to 530 s each on 16 vCPUs (AMD EPYC, Intel Xeon).", "r²SCAN+rVV10 elastic constants in VASP, 6 runs (98 to 100 atoms): 638 to 1,692 s each on 16 vCPUs (AMD EPYC, Intel Xeon).", "HSE06 levels in VASP, 4 runs (98 to 100 atoms): 102 to 399 s each on 16 vCPUs (AMD EPYC, Intel Xeon).", "r²SCAN optical spectrum in VASP, 4 runs (98 to 100 atoms): 294 to 815 s each on 16 vCPUs (AMD EPYC, Intel Xeon).", "r²SCAN response to a field in VASP (again, by damped steps, as the Born charges had missed their sum rule), 2 runs (98 to 100 atoms): 1,176 to 2,741 s each on 16 vCPUs (Intel Xeon)."]}